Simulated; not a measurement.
{"formula": "Sc6Cu2In", "space_group": "Immm", "property": "relaxed structure and formation energy", "method": {"name": "r²SCAN", "program": "dft", "known_error": "On alloys and other crystals with few anions or none in our tests, it missed measured formation enthalpies by 0.05 eV per atom and volumes by 1.5% on average. Its competing phases and elements may have used any of our builds. Put on one zero, their energies agreed within 0.13 meV per atom in nine of ten, but about one magnetic run in fifty ended in another state."}, "notes": ["A learned potential took the relaxation's first steps, and DFT finished it. No distortion of lower symmetry was looked for, except any that an order of spins or orbitals brings, so the crystal may be unstable against one.", "The hull is built from a list of measured and predicted phases of these elements, in the same method. Most of those were relaxed by a learned potential and then loosely by DFT, which in a few left the potential's cell as it was.", "In our tests the cohesive energies of 22 transition metals missed by 0.4 eV per atom on average, and a compound carries its elements' errors in proportion.", "The states at the Fermi level are averaged over about 0.1 eV.", "A label such as Sc1 counts that element's sites, in the structure's order.", "The formation energy is relative to hcp Sc (ferromagnetic in r²SCAN, unlike the real metal; the moments lower that metal by about 40 meV per Sc atom), fcc Cu and tetragonal In.", "Our list of phases has no other structure of this formula, so none was compared."], "caution": "Some of these results are doubtful; see the notes after them.", "values": {"formation_energy_eV_per_atom": -0.265, "energy_above_hull_meV_per_atom": 33, "cohesive_energy_eV_per_atom": 4.08, "band_gap_eV": 0.0, "states_at_fermi_level_per_eV_per_atom": 0.65, "unenhanced_sommerfeld_coefficient_mJ_per_K2_per_mol_of_atoms": 1.53, "density_g_per_cm3": 4.45, "volume_Å3_per_atom": 21.21, "magnetic_order": "ferromagnetic", "kind_of_order_is_decided_in_this_method": false, "net_moment_μB_per_formula_unit": 0.78, "dimensions_of_bonding": 3, "is_polar": false, "nearest_neighbours_Å": {"Cu–Cu": 2.4, "Sc–Cu": 2.6, "Sc–In": 2.93}, "neighbours": {"Sc1": "3 Cu (1 at 2.60 and 2 at 2.82 Å), 1 In at 3.14 Å and 9 Sc at 3.23 to 3.47 Å", "Sc2": "2 Cu at 2.60 and 2.91 Å, 2 In at 2.93 and 3.16 Å and 8 Sc at 3.23 to 3.41 Å", "Sc3": "3 Cu (2 at 2.81 and 1 at 3.01 Å), 2 In at 3.08 and 3.39 Å and 9 Sc at 3.28 to 3.47 Å", "Cu1": "1 Cu at 2.51 Å, 8 Sc (2 at 2.60, 4 at 2.82 and 2 at 3.01 Å) and 1 In at 3.24 Å", "Cu2": "1 Cu at 2.40 Å and 8 Sc (2 at 2.60, 4 at 2.81 and 2 at 2.91 Å)", "In1": "8 Sc (4 at 2.93 and 4 at 3.08 Å) and 2 Cu at 3.24 Å", "In2": "12 Sc (4 at 3.14, 4 at 3.16 and 4 at 3.39 Å) [icosahedron]"}, "lowest_mixture_of_other_formulas": [{"formula": "Sc3In", "space_group": "P6_3/mmc", "share_of_atoms": 0.444, "formation_energy_eV_per_atom": -0.382, "structure_is_from": "the Materials Project"}, {"formula": "Sc2Cu", "space_group": "Pnma", "share_of_atoms": 0.333, "formation_energy_eV_per_atom": -0.205, "structure_is_by_analogy": true}, {"formula": "ScCu", "space_group": "Pm-3m", "share_of_atoms": 0.222, "formation_energy_eV_per_atom": -0.27, "structure_is_from": "the Materials Project"}], "energy_above_that_mixture_meV_per_atom": 33}, "structure": {"cell": {"a": 8.988, "b": 8.943, "c": 9.497}, "sites": [["Sc", "8l", 0, 0.2068, 0.1812], ["Sc", "8m", 0.2889, 0, 0.2345], ["Sc", "8n", 0.3122, 0.2883, 0], ["Cu", "4e", 0.1395, 0, 0], ["Cu", "4i", 0, 0, 0.3736], ["In", "2b", 0, 0.5, 0.5], ["In", "2d", 0.5, 0, 0.5]], "relaxed_in": "r²SCAN", "before_relaxation": {"source": "a calculated one from the Alexandria database", "space_group": "Immm", "cell": {"a": 8.975, "b": 9.055, "c": 9.468}, "sites": [["Sc", "8l", 0, 0.2127, 0.1829], ["Sc", "8m", 0.2866, 0, 0.2369], ["Sc", "8n", 0.3128, 0.2843, 0], ["Cu", "4e", 0.1384, 0, 0], ["Cu", "4i", 0, 0, 0.3722], ["In", "2b", 0, 0.5, 0.5], ["In", "2d", 0.5, 0, 0.5]]}}, "notes_on_the_results": {"notes": ["The relaxed crystal is itself among the listed phases, one from Alexandria.", "The magnetic order is undecided, since the lowest states are too close to rank with confidence. DFT often gives a metal weak moments that the real one lacks, so this one's may not be real."]}, "run_times": {"relaxation_and_ground_state": ["The learned potential PET-MAD, first guess at the structure, which DFT may not use (18 atoms): 23 s on 4 vCPUs (Intel Xeon).", "r²SCAN single point, 3 runs (18 atoms): from 36 s (108 k-points, light settings) to 74 s (3×3×3 k-mesh, spin-polarised) on 4 vCPUs (Intel Xeon), summing to 3.0 min.", "r²SCAN single point, 9 runs (18 atoms): from 12 s to 72 s (both of those: 108 k-points, spin-polarised, light settings) on 16 vCPUs, summing to 6.2 min.", "r²SCAN single point (18 atoms, 256 k-points, spin-polarised): 4 s on one H100 GPU.", "r²SCAN relaxation, 2 runs (18 atoms, 6 steps): 3.6 min (256 k-points) and 6.5 min (108 k-points, spin-polarised) on 4 vCPUs (Intel Xeon).", "r²SCAN relaxation (18 atoms, 108 k-points, 5 steps): 18 s on 16 vCPUs (AMD EPYC).", "r²SCAN single point with band energies (18 atoms, 256 k-points, bands at 102 k-points, spin-polarised): 5 s on one H100 GPU.", "Together these used 2.6 vCPU-hours and 9 s of an H100."]}}